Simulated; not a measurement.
{"formula": "Y5Sn3P", "space_group": "P6_3/mcm", "property": "relaxed structure and formation energy", "method": {"name": "r²SCAN", "program": "dft", "known_error": "On alloys and other crystals with few anions or none in our tests, it missed measured formation enthalpies by 0.05 eV per atom and volumes by 1.5% on average. Its competing phases and elements may have used any of our builds. Put on one zero, their energies agreed within 0.13 meV per atom in nine of ten, but about one magnetic run in fifty ended in another state."}, "notes": ["A learned potential took the relaxation's first steps, and DFT finished it. No distortion of lower symmetry was looked for, except any that an order of spins or orbitals brings, so the crystal may be unstable against one.", "The values with spin–orbit coupling rest on a further run, with no atom moved. All the others leave it out.", "The hull is built from a list of measured and predicted phases of these elements, in the same method. Most of those were relaxed by a learned potential and then loosely by DFT, which in a few left the potential's cell as it was.", "In our tests the cohesive energies of 22 transition metals missed by 0.4 eV per atom on average, and a compound carries its elements' errors in proportion.", "A label such as Y1 counts that element's sites, in the structure's order.", "Our list of phases has no other structure of this formula, so none was compared.", "r²SCAN puts grey tin, the reference for Sn, about 0.1 eV per atom too far below white tin, the metal (against the real difference in Mehl et al., arXiv:2010.07168). So a metal's formation energy can be about 0.1 eV too high for each Sn atom, as our fit to measured intermetallics also finds, with a wide scatter. That changes its energy above the hull only where elemental Sn is a competing phase."], "caution": "Some of these results are doubtful; see the notes after them.", "values": {"formation_energy_eV_per_atom": -1.122, "energy_above_hull_meV_per_atom": 0, "cohesive_energy_eV_per_atom": 4.87, "band_gap_eV": 0.0, "states_at_fermi_level_per_eV_per_atom": 0.19, "unenhanced_sommerfeld_coefficient_mJ_per_K2_per_mol_of_atoms": 0.45, "density_g_per_cm3": 5.72, "volume_Å3_per_atom": 26.8, "magnetic_order": "none", "formation_energy_with_spin_orbit_eV_per_atom": -1.123, "band_gap_with_spin_orbit_eV": 0.0, "states_at_fermi_level_with_spin_orbit_per_eV_per_atom": 0.19, "dimensions_of_bonding": 3, "is_polar": false, "nearest_neighbours_Å": {"Y–P": 2.75, "Y–Sn": 3.16}, "neighbours": {"Y1": "6 Sn at 3.24 Å and 8 Y (2 at 3.42 and 6 at 3.91 Å)", "Y2": "2 P at 2.75 Å (77° apart), 5 Sn (2 at 3.16, 1 at 3.25 and 2 at 3.72 Å) and 6 Y (2 at 3.73 and 4 at 3.91 Å)", "Sn": "9 Y (7 at 3.16 to 3.25 and 2 at 3.72 Å)", "P": "6 Y at 2.75 Å [PY₆ octahedron, angles 85 to 95°]"}, "shortest_distances_of_other_pairs_Å": {"Sn–Sn": 3.85}, "lowest_mixture_of_other_formulas": [{"formula": "Y4Sn3", "space_group": "I-43d", "share_of_atoms": 0.778, "formation_energy_eV_per_atom": -0.887, "structure_is_by_analogy": true}, {"formula": "YP", "space_group": "Fm-3m", "share_of_atoms": 0.222, "formation_energy_eV_per_atom": -1.872, "structure_is_from": "the Materials Project"}], "energy_above_that_mixture_meV_per_atom": -16}, "structure": {"cell": {"a": 9.03, "c": 6.833}, "sites": [["Y", "4d", "1/3", "2/3", 0], ["Y", "6g", 0.2385, 0, 0.25], ["Sn", "6g", 0.598, 0, 0.25], ["P", "2b", 0, 0, 0]], "relaxed_in": "r²SCAN", "before_relaxation": {"source": "a guess, made by putting other elements into another crystal's structure, and relaxing or resizing it with learned potentials", "space_group": "P6_3/mcm", "cell": {"a": 9.068, "c": 6.781}, "sites": [["Y", "4d", "1/3", "2/3", 0], ["Y", "6g", 0.2408, 0, 0.25], ["Sn", "6g", 0.5984, 0, 0.25], ["P", "2b", 0, 0, 0]]}}, "notes_on_the_results": {"notes": ["The states at the Fermi level are averaged over about 0.1 eV. Its bands overlap so little that this average may be what gives it most of them, so they and the Sommerfeld coefficient are only rough.", "The formation energy is relative to hcp Y (ferromagnetic in r²SCAN, unlike the real metal; the moments lower that metal by about 40 meV per Y atom), grey Sn and black P (measured enthalpies usually start from red P or else from white P, which lies higher).", "The relaxed crystal is itself among the listed phases, one built by analogy with a form of La₅Pb₃P.", "No lower state came from starting with parallel or opposed spins.", "It has no gap, as the valence and conduction bands overlap, by at least 0.08 eV.", "With spin–orbit coupling it has no gap, as the valence and conduction bands overlap by at least 0.07 eV. Without it there is none, as they overlap by at least 0.08 eV. The two overlaps come from different k-points, so a change in them needn't all be the coupling's.", "Its bands, in r²SCAN, touch or overlap only slightly, and that functional can close a real gap."]}, "run_times": {"relaxation_and_ground_state": ["The learned potential PET-MAD, first guess at the structure, which DFT may not use (18 atoms): 13 s on 4 vCPUs (AMD EPYC).", "r²SCAN single point, 8 runs (18 atoms): from 12 s (80 k-points, light settings) to 33 s (80 k-points, spin-polarised, light settings) on 4 vCPUs (AMD EPYC), summing to 3.4 min.", "r²SCAN single point, 4 runs: from 11 s (18 atoms, 80 k-points, spin-polarised, light settings) to 30 s (36 atoms, 48 k-points, spin-polarised, light settings) on 16 vCPUs (AMD EPYC), summing to 82 s.", "r²SCAN relaxation (18 atoms, 96 k-points, 5 steps): 13 s on 16 vCPUs (AMD EPYC).", "r²SCAN single point with band energies, 3 runs (18 atoms, 150 k-points): from 9 s (bands at 14 k-points) to 21 s (bands at 166 k-points) on 16 vCPUs (AMD EPYC), summing to 48 s.", "r²SCAN single point with density of states (18 atoms, 80 k-points, 640-point k-mesh for the density of states): 18 s on 16 vCPUs (AMD EPYC).", "r²SCAN+SOC single point with density of states (18 atoms, 80 k-points, 640-point k-mesh for the density of states): 39 s on 16 vCPUs (AMD EPYC).", "r²SCAN+SOC single point with band energies, 2 runs (18 atoms, 80 k-points, bands at 10 k-points): 21 s each on 16 vCPUs (AMD EPYC).", "Together these used 79 vCPU-minutes."]}}